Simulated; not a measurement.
{"film": "Ni", "face": "Ni(111)", "precursor": "NiCp(NO)", "co_reactants": ["HCHO"], "abbreviations": {"CpH": "cyclopentadiene, C5H6", "Cp": "cyclopentadienyl, C5H5"}, "about": "A calculated cycle of thermal atomic layer deposition (ALD), in growth on one face of the film itself, so it says nothing of nucleation on another material. Its values are calculated, and use a measurement only where they say so. The precursor and the process may never have been tried, and volatility wasn't calculated. * marks an adsorbed species, (g) a gas and (s) a solid. Formulas show which atoms are joined, and no multiple bonds.", "caveat": "In rev-vdW-DF2's tests of this slab with Cl, CO and an adatom, a finer k-mesh than the energies' moved an energy of adsorption by up to 0.01 eV (0.8%), a wider cell (where the site was the same) by 0.007 eV (0.4%), and more held layers by 0.01 eV (0.6%), where the percentages are of those energies' mean size. r²SCAN+rVV10 makes the clean slab a stronger magnet than rev-vdW-DF2 does (0.81 μB an atom against 0.65), and can stand apart on it: counted from CH₄ and H₂, it puts a C atom 0.48 eV higher, against at most 0.13 on the pure metals without spin.", "series": ["Thermal ALD on Ni(111) with HCHO, in which the metal's precursor changes", "Thermal ALD on Ni(111) from NiCp(NO), in which the co-reactant changes", "Thermal ALD from NiCp(NO) and HCHO, in which the film or its face changes"], "conditions": "NiCp(NO) at 10 Pa for 2 s, then HCHO at 100 Pa for 10 s, each followed by 5 s in vacuum.", "method": {"slab": "The slab was cut from the crystal at rev-vdW-DF2's lattice (a = 3.497 Å), and is 6.1 Å thick, with its lowest 50% of atoms held. It's a magnet in rev-vdW-DF2, with up to 0.7 μB on an atom, and the learned potentials that proposed its structures take no spin.", "dft": "Plane-wave PAW DFT in our DFT code. Each adsorbed fragment and each step was calculated alone on a slab about 11 to 14 Å wide. Learned potentials proposed poses and paths, and rev-vdW-DF2 gave the structures and the adsorbates' harmonic vibrations. r²SCAN+rVV10, optB88-vdW and RPBE are single points on those. optB88-vdW is close kin to rev-vdW-DF2, so their agreement shows little. RPBE has no dispersion, and can leave a molecule unbound on those structures, which acts as a false barrier to its landing, so its kinetics means little for bulky precursors.", "network": "The steps were listed by rule: the loss of each ligand, the scissions of small fragments, chosen transfers of H and of ligands, and the ways to volatile products. A step outside that list may be faster. A metal complex or silane that any of our cycles doses is taken only in the pose in which it lands, even where a step makes it on the face. Some have a form that is lower by 0.2 to about 2 eV, so such a step can be far too slow. A larger ligand breaks down only by the one or two routes that a rough search with the learned potential PET-MAD found easiest, and takes H in one order. That choice matters: for one Ru precursor, adding other cycles' carbon fragments cut the growth 7 to 600 times, and the precursor's own deposition thousands of times.", "rates": "Harmonic transition-state theory, on the adsorbates' own modes less a saddle's lowest, with those under 50 cm⁻¹ raised to that, and ideal gases with their full entropy. There's no tunnelling, and equivalent paths count once. Diffusion and a molecule's landing in its adsorbed state are assumed to have no barrier. An atom joins or leaves a solid, with no barrier, as a bare adatom. On a flat face a lone one usually lies well above the solid, so the last ligand may leave more easily at a real step or island. A metal atom can also do so with one of the face's O, as at a kink, and in a further run with one halogen. Either can give etching, which may or may not be real. Where DFT's layers of a compound film's own elements, or of Al or Zn, gather into islands, atoms also pass straight between those and the solids, which can speed etching as well as growth, though a step's values are a lone adatom's. Other atoms first have to leave theirs.", "simulation": "Our own mean-field rate equations, with 15 sites a nm² and nothing fitted to measurements, ran from the clean face for up to 100 cycles. Residues can go on building up for thousands, so even a growth that isn't marked as still changing may later fall, or stop. By-products never return, one with a metal, Si or B but no C or H leaves no faster than its vapour pressure in that functional allows (where it isn't also a reactant, and the calculated solids and 100 Pa of O2 can make it up; RPBE's is often many powers of ten above the others', and can give false etching), and the face keeps its structure. In a cycle, residues stay on top and block the face, and a solid that their chemical potentials favour is only noted. The precursor was also run by itself, on the steps that all its cycles on this face share, and once more with its metal's carbides, nitrides, oxides and phosphides free to grow and one atomic layer of the film within reach. Any carbon of its own can also become graphite, with no barrier, in a third such run, and in no other. In those three its own O, and its N except on a nitride, are crowded as its other fragments are. No other solid has a surface of its own, so the model can miss the growth of an oxide that ends a real window. The cycles ended sooner only where they repeated exactly, or were very slow to integrate. Any others are marked as still changing if their deposit varied by over 5% plus 0.005 atoms a nm² in the last 30, unless they swing. A swing's mean can depend on the time steps. Bare foreign adatoms that are under 1e-20 a site name no solid, unless the face also holds islands of them, or bare carbon chains.", "crowding": "A fragment's binding weakens as in DFT's layers of it, or of one with the same two or more atoms other than H, and steeply beyond the densest, which a small cell can make too sharp for a large ligand. Any other, and NH3, is raised by the layer's spreading pressure times its van der Waals footprint, and if it's volatile by at most its binding. Any attraction in DFT's layers is left out, unless single atoms gather into islands. A gas with a calculated vapour pressure counts as volatile above 1e-4 Pa, a sharp switch that can itself start or stop the growth. Only this cycle's own layers lend their curves, so another cycle on this face may crowd the same fragment differently. A molecule that may lie on top of the layer takes almost no room, so one that evaporates slowly can pile up past a layer. A metal complex's saddle is raised as its reactants are, and any other by the mean of its two sides. There are no hydrogen bonds between unlike species, so NH3 and H2O are hindered too much. In 5678 of our rev-vdW-DF2 calculations of a fragment or a saddle in a layer of another, made after this rule was chosen, the mean rise was 0.52 eV, and 0.80 eV by this rule, whose mean error was 0.50 eV (77% of the rises' mean size). 40% of those layers were of O, CO, Cl or F, and 75% on pure metals. A full layer can jam, since a step's products need their whole size in it, which can give a false lack of growth. Growth can be very sensitive to those sizes: making one residue 7% smaller cut one cycle's a hundredfold, and giving fragments that differ only in H their own sizes, in place of one, moved some onsets by over 200 K, in several functionals alike. The model also assumes that H crowds only H, that bare metal atoms crowd only each other, that a co-reactant's own O, N, halogen, Si, B, Al or Zn species crowd only each other (but for O beside a halide or oxide precursor), and that all the rest crowd each other. In DFT's layers those groups do crowd each other. The assumption stands in for a real layer's defects and for reactions on top of it, so the groups' amounts can add up to more than a real face holds. One further run has a single group. Where a layer was calculated in two cells, and its lone fragment binds more strongly in the wider one than in the narrower, that gain is left out, as is any smaller repulsion."}, "checks_against_measurements": ["This model missed our pass mark against published processes (70% of each outcome right, and temperatures within 50 K, better than guessing their median and 75% in order). So did an earlier version, whose cases guided its changes. It ran at its own doses, on flat faces, and is fitted to no case, but wasn't built blind to any. Growth counted, self-limited or not, at any temperature that the paper tried, unless one foreign solid stayed favoured. The figures are rev-vdW-DF2's. Its new cases are too few for a pass. Of 6 processes that grew the metal, it grew it in 3, but all of those are just old cases with one more dose. In 6 that grew an oxide or a nitride, it grew no metal, but nothing else either. For 7 precursors, its temperatures of decomposition were a mean 219 K from the published ones (42% of the absolute temperature; +162 K with its sign), or 120 K (23%; +40 K) if their carbon can become graphite, against 85 K for guessing their median. Many of the published ones are only upper bounds, and one is disputed. On the old cases, which are no test of the changes, it grew the metal in 19 of the 24 that did (RPBE in 4, and rev-vdW-DF2 in 2 if every adsorbate crowds every other), and wrongly in 3 of the 11 that didn't. It was off by 78 K (16%; +58 K) in 18 lowest reported temperatures of growth, against 47 K for guessing, and by 267 K (50%; +255 K) in 8 of decomposition, or 126 K (24%; +37 K) with graphite, against 86 K. Temperatures outside 50 to 650 °C count as those ends, and without graphite 9 of the 15 precursors didn't decompose below 650 °C. Most of the processes that grew the metal burn the ligands of Ru, Rh or Ir, and none confirms the model's growth from a chloride, or of a silicide or an aluminide.", "The model also missed our pass mark on published processes for Co, Cu, Ni, Pt, W and four nitrides, with no silicide or aluminide among them. They were listed beforehand, but the model was then changed after runs on closely related cycles, and a few weren't calculated. In rev-vdW-DF2 it grew the metal in 13 of 15 that did (7 if every adsorbate crowds every other, and 4 in RPBE), though two of those were only a Cu precursor's own decomposition. The count stayed at 13 until more of nitrogen's steps were added, which made it 14, but that came after these results had been seen, so the gain is no test. It grew the metal in just 2 of 12 more that had been set aside as poorer tests. It grew a conducting nitride in 2 of 10 that did, and only from 450 °C. Of 28 that gave an oxide, another nitride or nothing, it wrongly grew the conductor in 11 (4 with that crowding), and nothing in 14. With O₂ or O₃ as the only co-reactant, all 12 processes of Co, Cu, Ni and W really gave oxides, but it gave the metal in 7. It was off by a mean 122 K (23% of the absolute temperature; +89 K with its sign) in 11 lowest reported temperatures of growth, most of all on the nitrides, against 79 K for guessing their median. In 11 temperatures of decomposition, many only bounds and none on Cu or Ni, it was off by 264 K (51%; +264 K), or 135 K (26%; +84 K) with graphite, against 66 K. Those figures count as 650 °C the 2 that didn't grow below that, and the 7 that didn't decompose (1 with graphite).", "Against the tabulated enthalpies of 26 whole reactions of 12 precursors (halides, carbonyls and RuO₄), for each molecule of precursor, the mean absolute error was 1.57 eV (47% of the mean size) in rev-vdW-DF2, 1.59 (47%) in r²SCAN+rVV10, 1.94 (57%) in optB88-vdW and 1.76 (52%) in RPBE. Every one was too far uphill in every method, so the methods' spread doesn't show this error. VASP repeated three of them in all but RPBE, and was a further 0.05 to 0.36 eV uphill (2% to 13% of the error). In rev-vdW-DF2, 93 differences between them of over 0.3 eV (5.1 on average) were 15% off, and 95% had the right sign. So rev-vdW-DF2 missed our pass mark (0.5 eV and 15%). For 3 that burn two precursors' ligands, the mean absolute error was 5.53 eV (8.9% of the mean size) in rev-vdW-DF2, 4.46 (7.1%) in r²SCAN+rVV10, 5.67 (9.1%) in optB88-vdW and 4.88 (7.8%) in RPBE. So rev-vdW-DF2 missed our pass mark (the same).", "Against 15 barriers of small molecules on Ru, Rh, Ir and NiAl, derived from measurements (three are those of functionals that match molecular beams, one of them RPBE), the mean absolute error was 0.41 eV (46% of the mean size) in rev-vdW-DF2, 0.50 (55%) in r²SCAN+rVV10, 0.35 (39%) in optB88-vdW and 0.16 (18%) in RPBE. On average rev-vdW-DF2 put the 7 from the gas 0.56 eV (77%) too low, the 5 splittings on the surface 0.29 eV (31%) too low and the 3 recombinations 0.28 eV (22%) too high. In rev-vdW-DF2, 29 differences between them of over 0.2 eV (0.87 on average) were 58% off, and 86% had the right sign. So rev-vdW-DF2 missed our pass mark (0.2 eV and 25%, with differences under 50% off and 85% right in sign). RPBE met it. Trends between faces are barely tested. No measured case had a halogen, a precursor or a large ligand, or was on Mo or a silicide.", "Against 9 binding energies of H, O and small molecules on Ru, Rh and Ir, derived from measurements, the mean absolute error was 0.33 eV (29% of the mean size) in rev-vdW-DF2, 0.49 (43%) in r²SCAN+rVV10, 0.33 (29%) in optB88-vdW and 0.29 (25%) in RPBE. In rev-vdW-DF2, all of them were too strong. RPBE's error is mostly that of NH₃ and two alkanes, which it binds too weakly or not at all. In rev-vdW-DF2, 7 differences between them of over 0.2 eV (0.61 on average) were 25% off, and 100% had the right sign. So rev-vdW-DF2 missed our pass mark (0.2 eV and 25%, with differences under 50% off and 85% right in sign). Trends between faces are barely tested. No measured case had a halogen, a precursor or a large ligand, or was on Mo or a compound."], "this_network": {"fragments": 79, "steps": {"with a saddle": 108, "with an estimated top": 2}, "layers": 18}, "how_steps_are_given": "Each functional's list is the reaction energy and the barrier (electronic, in eV), and log10 of the rate constant per second at 200, 300 and 400 °C. All are for the bare face, and count from reactants that lie apart, so crowding changes them. A rate is the constant times each reactant's coverage, and a landing's is for one site at its dose's pressure. The bonds and the prefactor are rev-vdW-DF2's, and the prefactor goes with the electronic barrier at 300 °C. The lists of fastest steps rank only scissions, chosen transfers and desorption, and not additions or most other reverse steps, which may be faster.", "cycle": {"simulation": "rev-vdW-DF2's at 400 °C", "outcome": "self-limited growth, with solid C favoured", "its last cycle's balance for each Ni atom, to two figures, without traces but with side reactions, which an endless supply of gas can make huge": "NiCp(NO)(g) + 4900 HCHO(g) → Ni(s) + 0.51 CO2(g) + 2.5 C2H2(g) + 0.088 HCN(g) + 4900 CO(g) + 4900 H2(g) + 0.23 N2(g) + 0.45 NO(g)", "route": "One closed route along that cycle's net flows, for one unit of Ni. Others run beside it, so its net reaction needn't be the balance.", "net": {"reaction": "NiCp(NO)(g) + HCHO(g) → Ni(s) + 5/2 C2H2(g) + CO(g) + H2(g) + NO(g)", "electronic energy, and free energy at 200, 300 and 400 °C with each gas at 1 bar, in eV": {"rev-vdW-DF2": [6.7, 3.67, 3.13, 2.58], "r²SCAN+rVV10": [6.8, 3.77, 3.23, 2.68], "optB88-vdW": [6.41, 3.38, 2.84, 2.29], "RPBE": [6.19, 3.16, 2.62, 2.07]}, "agreement": "The functionals agree on the sign at 300 °C, where they differ by up to 0.61 eV, or 21% of its mean size.", "by_other_methods": {"about": "Enthalpy at 298 K, partly from measurement. The gases and the solid's free atoms are in each method, in Gaussians, with rev-vdW-DF2's vibrations. The atoms condense by their elements' measured enthalpies of sublimation (CRC Handbook, 2000), and a compound forms from its elements in rev-vdW-DF2. It has no spin–orbit coupling, whose lowering of a heavy atom would put deposition further downhill. No rate or simulation uses it. Against the tabulated enthalpies of 12 reductions of gaseous halides and oxides by H₂, the mean absolute error was 0.46 eV (20% of the mean size) in ωB97M-V, 0.55 (23%) in ωB97M(2) and 0.35 (15%) in CCSD(T). So ωB97M-V missed our pass mark (0.5 eV and 15%). On the 26 reactions by which the slabs' methods were checked, the mean absolute error was 0.72 eV (21% of the mean size) in ωB97M-V, 0.85 (25%) in ωB97M(2) and 0.32 (9.4%) in CCSD(T). On the 3 that burn ligands, the mean absolute error was 1.68 eV (2.7% of the mean size) in ωB97M-V, 1.68 (2.7%) in ωB97M(2) and 0.32 (2.1%) in CCSD(T) (on the 1 that gave a value). No scored case had Rh or Ir. The double hybrid ωB97M(2) can break down on Ni and Co complexes: it gives 4.0 eV for Ni(CO)4 → Ni + 4 CO, over twice CCSD(T)'s 1.9. No scored case had Co.", "enthalpy_at_25_°C_eV": {"CCSD(T)": 5.37, "ωB97M-V": 4.21, "ωB97M(2)": 5.94}}}, "doses": [{"dose": "NiCp(NO)", "sum": "NiCp(NO)(g) + 1/2 CHCCHC* + 1/2 O* → Ni(s) + 1/2 CCHCCHC* + 1/2 CCHCHC* + C2H2(g) + 1/2 CO(g) + H2(g) + NO(g)", "steps": [{"step": "NiCp(NO)(g) → NiCp(NO)*", "rev-vdW-DF2": [-2.17, 0.0, 3.8, 3.8, 3.7], "r²SCAN+rVV10": [-2.57, 0.0, 3.8, 3.8, 3.7], "optB88-vdW": [-2.23, 0.0, 3.8, 3.8, 3.7], "RPBE": [-0.56, 0.0, 3.8, 3.8, 3.6]}, {"step": "NiCp(NO)* → Ni(Cp)* + NO*", "rev-vdW-DF2": [-0.26, 0.44, 8.9, 9.7, 10.3], "r²SCAN+rVV10": [-0.06, 0.52, 8.1, 9.1, 9.7], "optB88-vdW": [-0.25, 0.44, 8.9, 9.7, 10.3], "RPBE": [-0.53, 0.38, 9.6, 10.3, 10.8], "bonds_at_the_saddle": "Ni–N 2.29 Å", "log10_prefactor": 13.6}, {"step": "Ni(Cp)* → Ni* + (Cp)*", "times": "1/2", "rev-vdW-DF2": [0.13, 0.41, 8.2, 8.8, 9.2], "r²SCAN+rVV10": [0.18, 0.49, 7.2, 8.0, 8.6], "optB88-vdW": [0.22, 0.5, 7.1, 7.9, 8.5], "RPBE": [0.79, 1.14, 0.3, 2.3, 3.7], "bonds_at_the_saddle": "Ni–C 2.63 Å", "log10_prefactor": 12.3}, {"step": "Ni(Cp)* → Ni(cyclo[CCHCHCHCH])* + H*", "times": "1/2", "rev-vdW-DF2": [0.02, 0.58, 7.8, 8.6, 9.1], "r²SCAN+rVV10": [0.0, 0.69, 6.6, 7.6, 8.3], "optB88-vdW": [0.17, 0.74, 6.1, 7.2, 8.0], "RPBE": [0.82, 1.38, -0.7, 1.6, 3.2], "bonds_at_the_saddle": "C–H 1.77 Å", "log10_prefactor": 13.7}, {"step": "Ni(cyclo[CCHCHCHCH])* → Ni* + cyclo[CCHCHCHCH]*", "times": "1/2", "rev-vdW-DF2": [0.79, 0.81, 4.2, 5.7, 6.7], "r²SCAN+rVV10": [0.86, 0.86, 4.3, 5.7, 6.8], "optB88-vdW": [0.77, 0.79, 4.4, 5.9, 6.9], "RPBE": [0.7, 0.78, 4.5, 6.0, 7.0], "bonds_at_the_saddle": "Ni–C 3.09 Å", "log10_prefactor": 12.8}, {"step": "(Cp)* → CHCHCHCHCH*", "times": "1/2", "rev-vdW-DF2": [0.52, 0.9, 3.6, 5.2, 6.3], "r²SCAN+rVV10": [0.49, 0.91, 3.6, 5.1, 6.3], "optB88-vdW": [0.61, 0.97, 2.9, 4.6, 5.8], "RPBE": [0.7, 1.02, 2.4, 4.2, 5.4], "bonds_at_the_saddle": "C–C 2.04 Å", "log10_prefactor": 13.2}, {"step": "cyclo[CCHCHCHCH]* → CHCHCHCHC*", "times": "1/2", "rev-vdW-DF2": [-0.25, 0.58, 7.0, 8.0, 8.7], "r²SCAN+rVV10": [-0.37, 0.61, 6.7, 7.7, 8.5], "optB88-vdW": [-0.23, 0.65, 6.2, 7.4, 8.2], "RPBE": [-0.17, 0.7, 5.7, 6.9, 7.8], "bonds_at_the_saddle": "C–C 1.92 Å", "log10_prefactor": 13.1}, {"step": "CHCHCHCHCH* → CHCHCCHCH* + H*", "times": "1/2", "rev-vdW-DF2": [-0.2, 0.35, 10.6, 11.0, 11.4], "r²SCAN+rVV10": [-0.29, 0.24, 11.8, 12.1, 12.2], "optB88-vdW": [-0.19, 0.39, 10.2, 10.7, 11.1], "RPBE": [-0.16, 0.39, 10.1, 10.7, 11.1], "bonds_at_the_saddle": "C–H 1.65 Å", "log10_prefactor": 14.1}, {"step": "CHCHCCHCH* → CHCHCCHC* + H*", "times": "1/2", "rev-vdW-DF2": [0.1, 0.72, 6.6, 7.8, 8.6], "r²SCAN+rVV10": [0.14, 0.75, 6.3, 7.5, 8.4], "optB88-vdW": [0.15, 0.77, 6.0, 7.3, 8.2], "RPBE": [0.17, 0.8, 5.7, 7.0, 7.9], "bonds_at_the_saddle": "C–H 1.79 Å", "log10_prefactor": 14.1}, {"step": "CHCHCHCHC* → CHCCHCHC* + H*", "times": "1/2", "rev-vdW-DF2": [-0.28, 0.75, 6.7, 7.9, 8.8], "r²SCAN+rVV10": [-0.09, 0.98, 4.2, 5.9, 7.0], "optB88-vdW": [-0.24, 0.76, 6.6, 7.8, 8.6], "RPBE": [-0.29, 0.72, 7.0, 8.2, 9.0], "bonds_at_the_saddle": "C–H 1.52 Å", "log10_prefactor": 14.5}, {"step": "CHCCHCHC* → CCHCHC* + CH*", "times": "1/2", "rev-vdW-DF2": [0.39, 1.11, 1.4, 3.4, 4.8], "r²SCAN+rVV10": [0.41, 1.06, 1.9, 3.8, 5.2], "optB88-vdW": [0.43, 1.18, 0.7, 2.8, 4.3], "RPBE": [0.55, 1.32, -0.8, 1.6, 3.3], "bonds_at_the_saddle": "C–C 1.93 Å", "log10_prefactor": 13.2}, {"step": "CHCCHC* + CH* → CHCHCCHC*", "times": "1/2", "rev-vdW-DF2": [-0.18, 1.02, 1.9, 3.8, 5.2], "r²SCAN+rVV10": [-0.37, 0.98, 2.3, 4.2, 5.5], "optB88-vdW": [-0.24, 1.03, 1.8, 3.7, 5.1], "RPBE": [-0.21, 1.05, 1.5, 3.5, 4.9], "bonds_at_the_saddle": "C–C 2.02 Å", "log10_prefactor": 12.8}, {"step": "CHCHCCHC* → CCHCCHC* + H*", "rev-vdW-DF2": [0.12, 0.75, 6.4, 7.6, 8.4], "r²SCAN+rVV10": [0.19, 0.8, 5.8, 7.1, 8.0], "optB88-vdW": [0.17, 0.81, 5.8, 7.1, 8.0], "RPBE": [0.2, 0.84, 5.4, 6.8, 7.8], "bonds_at_the_saddle": "C–H 1.80 Å", "log10_prefactor": 14.2}, {"step": "CCHCCHC* → CCHC* + CHC*", "times": "1/2", "rev-vdW-DF2": [0.48, 1.47, -1.6, 1.1, 3.0], "r²SCAN+rVV10": [0.52, 1.54, -2.3, 0.5, 2.5], "optB88-vdW": [0.52, 1.48, -1.6, 1.1, 2.9], "RPBE": [0.51, 1.53, -2.2, 0.6, 2.6], "bonds_at_the_saddle": "C–C 2.15 Å", "log10_prefactor": 14.0}, {"step": "CCHC* → CHC* + C*", "times": "1/2", "rev-vdW-DF2": [0.23, 1.26, 0.3, 2.6, 4.2], "r²SCAN+rVV10": [0.21, 1.19, 1.1, 3.3, 4.8], "optB88-vdW": [0.25, 1.28, 0.1, 2.5, 4.1], "RPBE": [0.34, 1.33, -0.3, 2.1, 3.8], "bonds_at_the_saddle": "C–C 2.03 Å", "log10_prefactor": 13.8}, {"step": "CHC* + H* → C2H2*", "rev-vdW-DF2": [-0.31, 0.82, 5.1, 6.6, 7.7], "r²SCAN+rVV10": [-0.29, 0.84, 4.9, 6.5, 7.6], "optB88-vdW": [-0.34, 0.83, 4.9, 6.5, 7.6], "RPBE": [-0.39, 0.85, 4.8, 6.3, 7.5], "bonds_at_the_saddle": "C–H 1.77 Å", "log10_prefactor": 13.8}, {"step": "C2H2* → C2H2(g)", "rev-vdW-DF2": [2.83, 2.83, -12.8, -7.6, -4.0], "r²SCAN+rVV10": [2.99, 2.99, -14.6, -9.1, -5.3], "optB88-vdW": [2.65, 2.65, -10.9, -6.1, -2.7], "RPBE": [1.99, 1.99, -3.9, -0.3, 2.2], "log10_prefactor": 17.2}, {"step": "NO* → NO(g)", "rev-vdW-DF2": [2.66, 2.66, -10.9, -6.1, -2.8], "r²SCAN+rVV10": [2.56, 2.56, -9.8, -5.2, -2.0], "optB88-vdW": [2.6, 2.6, -10.2, -5.5, -2.3], "RPBE": [1.96, 1.96, -3.5, 0.0, 2.5], "log10_prefactor": 17.3}, {"step": "2 H* → H2*, with no saddle by assumption", "note": "Many starts of H2* fell apart as they relaxed on the learned potential PET-MAD, so the simulation lets it split and rejoin with no saddle, beside any path that has one. DFT didn't test that.", "reaction_energy_eV": {"rev-vdW-DF2": 0.82, "r²SCAN+rVV10": 0.85, "optB88-vdW": 0.79, "RPBE": 0.76}}, {"step": "H2* → H2(g)", "rev-vdW-DF2": [0.26, 0.26, 11.8, 12.2, 12.4], "r²SCAN+rVV10": [0.35, 0.35, 10.9, 11.4, 11.7], "optB88-vdW": [0.2, 0.2, 12.5, 12.7, 12.9], "RPBE": [0.0, 0.0, 13.0, 13.1, 13.1], "log10_prefactor": 14.4}, {"step": "Ni* → Ni(s)", "reaction_energy_eV": {"rev-vdW-DF2": -1.17, "r²SCAN+rVV10": -1.26, "optB88-vdW": -1.11, "RPBE": -1.05}}, {"step": "2 C* → C2*", "times": "1/2", "rev-vdW-DF2": [-0.36, 1.11, 1.7, 3.7, 5.2], "r²SCAN+rVV10": [-0.66, 1.13, 1.5, 3.5, 5.0], "optB88-vdW": [-0.37, 1.12, 1.6, 3.6, 5.1], "RPBE": [-0.51, 1.05, 2.4, 4.3, 5.6], "bonds_at_the_saddle": "C–C 2.00 Å", "log10_prefactor": 13.5}, {"step": "C2* + O* → CCO*", "times": "1/2", "rev-vdW-DF2": [-0.54, 1.76, -5.3, -2.1, 0.2], "r²SCAN+rVV10": [-0.28, 1.91, -7.0, -3.5, -1.0], "optB88-vdW": [-0.6, 1.76, -5.4, -2.1, 0.2], "RPBE": [-1.0, 1.76, -5.4, -2.1, 0.2], "bonds_at_the_saddle": "C–O 1.77 Å", "log10_prefactor": 13.4}, {"step": "CCO* → CO* + C*", "times": "1/2", "rev-vdW-DF2": [-0.28, 0.92, 3.3, 4.9, 6.0], "r²SCAN+rVV10": [-0.11, 1.04, 2.0, 3.9, 5.1], "optB88-vdW": [-0.22, 0.98, 2.6, 4.3, 5.5], "RPBE": [0.0, 1.12, 1.1, 3.1, 4.5], "bonds_at_the_saddle": "C–C 1.82 Å", "log10_prefactor": 13.0}, {"step": "CO* → CO(g)", "times": "1/2", "rev-vdW-DF2": [2.01, 2.01, -4.7, -1.1, 1.4], "r²SCAN+rVV10": [2.03, 2.03, -4.9, -1.3, 1.2], "optB88-vdW": [1.93, 1.93, -3.9, -0.4, 2.0], "RPBE": [1.48, 1.48, 1.0, 3.6, 5.4], "log10_prefactor": 16.5}]}, {"dose": "HCHO", "sum": "1/2 CCHCCHC* + 1/2 CCHCHC* + HCHO(g) → 1/2 CHCCHC* + 3/2 C2H2(g) + 1/2 CO(g) + 1/2 O*", "steps": [{"step": "CCHCCHC* → CCHC* + CHC*", "times": "1/2", "values": "as above"}, {"step": "CCHCHC* → 2 CHC*", "times": "1/2", "rev-vdW-DF2": [0.29, 1.38, -0.5, 2.0, 3.8], "r²SCAN+rVV10": [0.21, 1.32, 0.2, 2.5, 4.2], "optB88-vdW": [0.34, 1.45, -1.2, 1.4, 3.3], "RPBE": [0.37, 1.49, -1.6, 1.1, 3.0], "bonds_at_the_saddle": "C–C 1.98 Å", "log10_prefactor": 14.2}, {"step": "HCHO(g) → HCHO*", "rev-vdW-DF2": [-1.02, 0.0, 5.2, 5.1, 5.1], "r²SCAN+rVV10": [-1.3, 0.0, 5.2, 5.1, 5.1], "optB88-vdW": [-1.02, 0.0, 5.2, 5.1, 5.1], "RPBE": [-0.23, 0.0, 2.8, 2.6, 2.5]}, {"step": "HCHO* → CH2* + O*", "times": "1/2", "rev-vdW-DF2": [-0.54, 0.82, 5.0, 6.4, 7.4], "r²SCAN+rVV10": [-0.55, 0.79, 5.3, 6.6, 7.6], "optB88-vdW": [-0.46, 0.89, 4.2, 5.7, 6.8], "RPBE": [-0.39, 0.95, 3.6, 5.2, 6.4], "bonds_at_the_saddle": "C–O 1.80 Å", "log10_prefactor": 13.6}, {"step": "HCHO* → HCO* + H*", "times": "1/2", "rev-vdW-DF2": [-0.39, 0.33, 11.1, 11.5, 11.8], "r²SCAN+rVV10": [-0.24, 0.41, 10.2, 10.8, 11.2], "optB88-vdW": [-0.32, 0.41, 10.2, 10.8, 11.2], "RPBE": [-0.35, 0.35, 10.9, 11.3, 11.6], "bonds_at_the_saddle": "C–H 1.55 Å", "log10_prefactor": 14.4}, {"step": "HCO* → CO* + H*", "times": "1/2", "rev-vdW-DF2": [-1.26, 0.21, 11.3, 11.7, 11.9], "r²SCAN+rVV10": [-1.22, 0.16, 11.8, 12.1, 12.2], "optB88-vdW": [-1.21, 0.25, 10.9, 11.3, 11.6], "RPBE": [-1.31, 0.22, 11.2, 11.6, 11.8], "bonds_at_the_saddle": "C–H 1.17 Å", "log10_prefactor": 13.5}, {"step": "CO* → CO(g)", "times": "1/2", "values": "as above"}, {"step": "CH2* → CH* + H*", "times": "1/2", "rev-vdW-DF2": [-0.38, 0.29, 10.8, 11.2, 11.5], "r²SCAN+rVV10": [-0.29, 0.35, 10.0, 10.6, 11.0], "optB88-vdW": [-0.36, 0.31, 10.5, 10.9, 11.3], "RPBE": [-0.33, 0.32, 10.4, 10.9, 11.3], "bonds_at_the_saddle": "C–H 1.67 Å", "log10_prefactor": 13.7}, {"step": "CCHC* + CH* → CHCCHC*", "times": "1/2", "rev-vdW-DF2": [-0.42, 0.84, 4.1, 5.7, 6.8], "r²SCAN+rVV10": [-0.58, 0.83, 4.2, 5.8, 6.9], "optB88-vdW": [-0.39, 0.88, 3.7, 5.4, 6.5], "RPBE": [-0.42, 0.87, 3.8, 5.5, 6.6], "bonds_at_the_saddle": "C–C 1.93 Å", "log10_prefactor": 13.1}, {"step": "CHC* + H* → C2H2*", "times": "3/2", "values": "as above"}, {"step": "C2H2* → C2H2(g)", "times": "3/2", "values": "as above"}]}]}, "competing_reactions": {"fastest_steps_of_each_reactant_and_ligand": {"NiCp(NO)*": [{"step": "NiCp(NO)* → Ni(Cp)* + NO*", "values": "as above"}, {"step": "NiCp(NO)* → Ni(NO)* + (Cp)*", "note": "Its top isn't a converged saddle, but is held where a learned potential's was.", "rev-vdW-DF2": [-0.12, 6.8, 7.7, 8.4], "r²SCAN+rVV10": [-0.04, 0.76, 5.0, 6.3, 7.1], "optB88-vdW": [-0.01, 0.73, 5.3, 6.5, 7.3], "RPBE": [0.45, 1.37, -1.5, 0.9, 2.6], "log10_prefactor": 12.9}, {"step": "NiCp(NO)* → Ni(cyclo[CCHCHCHCH])(NO)* + H*", "rev-vdW-DF2": [-0.58, 0.76, 6.3, 7.5, 8.3], "r²SCAN+rVV10": [-0.47, 0.86, 5.3, 6.6, 7.6], "optB88-vdW": [-0.4, 0.89, 5.0, 6.4, 7.4], "RPBE": [0.21, 1.11, 2.7, 4.4, 5.7], "bonds_at_the_saddle": "C–H 1.61 Å", "log10_prefactor": 14.2}, {"step": "NiCp(NO)* → NiCp(NO)(g)", "rev-vdW-DF2": [2.17, 2.17, -5.4, -1.5, 1.2], "r²SCAN+rVV10": [2.57, 2.57, -9.6, -5.0, -1.7], "optB88-vdW": [2.23, 2.23, -6.1, -2.0, 0.8], "RPBE": [0.56, 0.56, 11.8, 12.7, 13.1], "log10_prefactor": 17.6}], "HCHO*": [{"step": "HCHO* → HCO* + H*", "values": "as above"}, {"step": "HCHO* → HCHO(g)", "rev-vdW-DF2": [1.02, 1.02, 7.0, 8.7, 9.9], "r²SCAN+rVV10": [1.3, 1.3, 4.0, 6.2, 7.8], "optB88-vdW": [1.02, 1.02, 7.0, 8.7, 9.9], "RPBE": [0.23, 0.23, 13.0, 13.1, 13.1], "log10_prefactor": 17.7}, {"step": "HCHO* → CH2* + O*", "values": "as above"}], "(Cp)*": [{"step": "(Cp)* → CHCHCHCHCH*", "values": "as above"}, {"step": "(Cp)* → cyclo[CCHCHCHCH]* + H*", "rev-vdW-DF2": [0.67, 1.19, 2.2, 4.2, 5.6], "r²SCAN+rVV10": [0.68, 1.25, 1.6, 3.7, 5.1], "optB88-vdW": [0.72, 1.24, 1.6, 3.7, 5.2], "RPBE": [0.74, 1.28, 1.2, 3.4, 4.9], "bonds_at_the_saddle": "C–H 1.89 Å", "log10_prefactor": 14.7}], "NO*": [{"step": "NO* → N* + O*", "rev-vdW-DF2": [-1.03, 1.33, -0.9, 1.5, 3.2], "r²SCAN+rVV10": [-1.31, 1.22, 0.2, 2.4, 4.0], "optB88-vdW": [-1.06, 1.3, -0.6, 1.7, 3.4], "RPBE": [-0.76, 1.55, -3.2, -0.5, 1.5], "bonds_at_the_saddle": "N–O 1.67 Å", "log10_prefactor": 13.1}, {"step": "NO* → NO(g)", "values": "as above"}]}, "the_precursor_alone": {"about": "One dose and purge of the precursor on the clean face at 400 °C, in rev-vdW-DF2's simulation.", "gases_given_off_less_taken_up_per_nm2": {"H2(g)": 4.8, "NiCp(NO)(g)": -3.5, "NO(g)": 3.5, "C2H2(g)": 0.11, "CO(g)": 0.035, "N2(g)": 0.014, "CpH(g)": 0.0079}, "left_on_each_nm2": {"CCHCHC*": 1.8, "CCHCCHC*": 0.94, "CCHC*": 0.83, "CHCCHC*": 0.72}, "one_of_its_routes": "NiCp(NO)(g) → Ni(s) + CCHCCHC* + 3/2 H2(g) + NO(g)", "steps": [{"step": "NiCp(NO)(g) → NiCp(NO)*", "values": "as above"}, {"step": "NiCp(NO)* → Ni(Cp)* + NO*", "values": "as above"}, {"step": "Ni(Cp)* → Ni* + (Cp)*", "values": "as above"}, {"step": "(Cp)* → CHCHCHCHCH*", "values": "as above"}, {"step": "CHCHCHCHCH* → CHCHCCHCH* + H*", "values": "as above"}, {"step": "CHCHCCHCH* → CHCHCCHC* + H*", "values": "as above"}, {"step": "CHCHCCHC* → CCHCCHC* + H*", "values": "as above"}, {"step": "NO* → NO(g)", "values": "as above"}, {"step": "2 H* → H2*, with no saddle by assumption", "times": "3/2", "values": "as above"}, {"step": "H2* → H2(g)", "times": "3/2", "values": "as above"}, {"step": "Ni* → Ni(s)", "values": "as above"}]}, "by_thermodynamics": {"about": "Each reactant's most favourable overall reaction by itself or with the film, whatever its rate, among the calculated solids and this network's gases, by rev-vdW-DF2's free energy at 300 °C.", "NiCp(NO)": {"reaction": "NiCp(NO)(g) → Ni(s) + 13/4 C(s) + 1/2 CO2(g) + 1/2 N2(g) + 5/4 CH4(g)", "electronic energy, and free energy at 200, 300 and 400 °C with each gas at 1 bar, in eV": {"rev-vdW-DF2": [-4.15, -4.89, -5.03, -5.16], "r²SCAN+rVV10": [-4.46, -5.2, -5.34, -5.47], "optB88-vdW": [-4.29, -5.02, -5.16, -5.29], "RPBE": [-3.62, -4.35, -4.49, -4.63]}, "agreement": "The functionals agree on the sign at 300 °C, where they differ by up to 0.85 eV, or 17% of its mean size."}, "HCHO": {"reaction": "HCHO(g) → 1/2 CO2(g) + 1/2 CH4(g)", "electronic energy, and free energy at 200, 300 and 400 °C with each gas at 1 bar, in eV": {"rev-vdW-DF2": [-1.35, -1.21, -1.19, -1.17], "r²SCAN+rVV10": [-1.45, -1.31, -1.29, -1.28], "optB88-vdW": [-1.33, -1.19, -1.17, -1.15], "RPBE": [-1.36, -1.22, -1.21, -1.19]}, "agreement": "The functionals agree on the sign at 300 °C, where they differ by up to 0.12 eV, or 10% of its mean size."}}, "decomposition_in_the_gas": {"method": "Single points in Gaussian bases in our DFT code, on PBE0-D3(BJ) structures, for the single steps that a search with the learned potential OrbMol-v2 found likeliest. Saddles have transition-state theory's rates, and bonds that break without one a ceiling, from rejoining at every collision. The rates are for 10 Pa of the vapour in 100 Pa of N2, and are forward ones alone, so less is lost where the products rejoin. Surfaces, chains and routes of several steps aren't counted, and can be far faster. Against 5 measured rates of silanes' and aluminium alkyls' eliminations at high pressure, the rates were off by a mean factor of 18.1 in ωB97M-V, 19.8 in PBE0-D3(BJ) and 86.0 in r²SCAN-D4. As free-energy barriers, in ωB97M-V, 8 differences between them of over 0.2 eV (0.68 on average) were 29% off, and 100% had the right sign. So ωB97M-V missed our pass mark (tenfold, with differences under 50% off and 85% right in sign). No transition metal's rate was checked, nor the slowing at low pressure. These rates aren't in the simulation.", "NiCp(NO)": {"fastest_at_400_°C": "NiCp(NO) → NiCp + NO", "doubts": ["Some of these results are doubtful; see the notes after them."], "log10 of a ceiling on the calculated channels' forward rate per second at 200, 300 and 400 °C": {"ωB97M-V": [-5.5, -1.3, 1.3], "PBE0-D3(BJ)": [-10.2, -5.0, -1.4], "r²SCAN-D4": [-22.2, -14.8, -9.7], "ωB97M(2)": [-17.9, -11.3, -6.7], "CCSD(T)": [-17.3, -10.8, -6.3]}, "notes_on_the_results": {"doubts": ["ωB97M-V's energy of NiCp(NO) → NiCp + NO is 108 kJ/mol below CCSD(T)'s 351 (both electronic), so the main value is unsure."]}}, "HCHO": {"fastest_at_400_°C": "HCHO → CO + H2", "log10 of the calculated channels' forward rate per second at 200, 300 and 400 °C": {"ωB97M-V": [-27.2, -20.6, -16.0], "PBE0-D3(BJ)": [-26.6, -20.1, -15.5], "r²SCAN-D4": [-25.1, -18.9, -14.5], "ωB97M(2)": [-28.1, -21.3, -16.5], "CCSD(T)": [-27.1, -20.5, -15.9]}}}}, "simulated_growth": {"about": "Simulated every 25 °C. Growth is the metal's atoms a nm² in the last cycle, and counts from 0.15. It's unlimited, as in chemical vapour deposition, if it's over 30 or if a dose of the precursor by itself still deposits over a quarter as much after 200 to 1,900 s of it, on the shared steps, which lack any traps or routes that this cycle's add. That deposit may then still be changing, by tenfold or more. What one reactant deposits otherwise is named at about that share, and etching is a net loss of the metal. Such rates assume an endless supply of gas. Self-limited growth needn't be saturated, since the cycle may clear the residues that stop a reactant by itself. A window is where growth is self-limited, the metal's share of the deposit is within 9 at.% of the film's, the precursor doesn't go on depositing with its residues, and no foreign solid is named. One is named only if it's favoured at the end of every dose (in unlimited growth, of the precursor's), among the elements and the incomplete set of compounds, nearly all binary, that were calculated. The face also has to hold over one atom a nm² of each of its foreign elements, even if only in whole ligands, so a solid may be favoured within a window too. Of several, the one that gains most for each of its atoms is named, though another may be more stable. All four functionals put every checked deposition from a halide, a carbonyl or RuO4 too far uphill, by about half of its enthalpy's mean size, so a lack of growth, or etching, may be false even where they agree.", "doubt": "With no Hubbard U, rev-vdW-DF2 forms NiO from its elements with a static energy of -1.50 eV, 40% less in size than r²SCAN+rVV10's -2.51, so it may miss an oxide. The precursor's carbon has no sink in the model's main runs, so any that stays shuts the face, and limits the growth by assumption. A lack of deposition by the precursor alone, or a window's upper end, is therefore no sign that it's stable. In the other limit, if its carbon can also become graphite with no barrier, which may be too easy, the precursor alone first goes on depositing at 300 °C in rev-vdW-DF2. Only bare C atoms and chains become graphite, so any other fragments can jam the face, and delay that by over 100 K. ", "rev-vdW-DF2": {"outcomes": {"50 to 100 °C": "no growth of Ni, with solid C favoured", "125 °C": "no growth of Ni, with solid Ni3N (which is unstable to its elements at 300 °C, and so stands for an impure film) favoured", "150 to 375 °C": "no growth of Ni, with solid C favoured", "400 to 525 °C": "self-limited growth, with solid C favoured", "550 to 650 °C": "self-limited growth, with solid C favoured; the precursor by itself deposits more if its residues can form Ni3C (which is unstable to its elements at 300 °C, and so stands for an impure film)"}, "°C": [100, 150, 200, 250, 300, 350, 400], "Ni in a cycle": [0.015, 0.024, 0.013, 0, 0.0074, 0.029, 0.16], "Ni from the precursor alone, with no sink for its carbon": [0, 0, 0, 0, 0, 0, 0.005], "Ni from the precursor alone, if its residues can form solids, and its carbon graphite, with no barrier": [0, 0, 0, 0.007, 2.0, 4.2, 8.6], "still_changing_in_the_last_cycle": "125 to 150 and 200 °C", "earlier_cycles_that_did_grow_where_the_last_doesn't,_if_ten_or_more": {"175 °C": 17}, "C left in broken ligands by its first dose": [7.3, 8.4, 10, 12, 14, 17, 17], "at_375_°C_where_the_cycles_give_no_growth": {"left_on_each_nm2": {"CCHCHC*": 2.5, "O*": 0.83, "CHCCHC*": 0.78, "CCHCCHC*": 0.54}, "most_limiting_step": "C2H2* → C2H2(g), in the dose and purge of HCHO. Its barrier on the bare face is 2.83 eV. Made ten times faster both ways, it raises the growth a few cycles later from 0.064 to 0.11, the most of 35 tried that pile up no residue. Over the last 20 of 200 more cycles the mean growth is 0.11 with that haste, and 0.064 without."}}, "r²SCAN+rVV10": {"outcomes": {"50 to 125 °C": "no growth of Ni, with solid C favoured", "150 to 300 °C": "self-limited growth, with solid C favoured", "325 to 375 °C": "no growth of Ni, with solid C favoured", "400 to 500 °C": "self-limited growth, with solid C favoured", "525 to 650 °C": "self-limited growth, with solid C favoured; the precursor by itself deposits more if its residues can form Ni3C (which is unstable to its elements at 300 °C, and so stands for an impure film)"}, "°C": [100, 150, 200, 250, 300, 350, 400], "Ni in a cycle": [0.025, 0.37, 3.5, 2.8, 1.1, 0.023, 0.17], "Ni from the precursor alone, with no sink for its carbon": [0, 0, 0.0073, 0, 0, 0, 0.0079], "Ni from the precursor alone, if its residues can form solids, and its carbon graphite, with no barrier": [0, 0, 0.0084, 0, 4.9, 4.8, 15], "earlier_cycles_that_did_grow_where_the_last_doesn't,_if_ten_or_more": {"125 °C": 32}, "C left in broken ligands by its first dose": [7.8, 7.5, 8.3, 11, 18, 18, 18], "at_125_°C_where_the_cycles_give_no_growth": {"left_on_each_nm2": {"NO*": 8.3, "O*": 4.7, "H*": 0.61, "CO*": 0.47}, "most_limiting_step": "None was found within a few cycles, but making HCHO* → HCO* + H* ten times faster both ways helps later. Over the last 20 of 200 more cycles the mean growth is 0.096 with that haste, and 0.062 without. No other step was followed so long."}}, "optB88-vdW": {"outcomes": {"50 to 75 °C": "no growth of Ni, with solid C favoured", "100 to 125 °C": "no growth of Ni, with solid Ni3N (which is unstable to its elements at 300 °C, and so stands for an impure film) favoured", "150 to 375 °C": "no growth of Ni, with solid C favoured", "400 to 525 °C": "self-limited growth, with solid C favoured", "550 to 650 °C": "self-limited growth, with solid C favoured; the precursor by itself deposits more if its residues can form Ni3C (which is unstable to its elements at 300 °C, and so stands for an impure film)"}, "°C": [100, 150, 200, 250, 300, 350, 400], "Ni in a cycle": [0.011, 0.017, 0.0052, 0, 0.018, 0.074, 0.34], "Ni from the precursor alone, with no sink for its carbon": [0, 0, 0, 0, 0, 0, 0], "Ni from the precursor alone, if its residues can form solids, and its carbon graphite, with no barrier": [0, 0, 0, 0, 0.023, 4.1, 7.9], "still_changing_in_the_last_cycle": "100 and 175 °C", "earlier_cycles_that_did_grow_where_the_last_doesn't,_if_ten_or_more": {"125 °C": 11, "175 °C": 12}, "C left in broken ligands by its first dose": [7.5, 9.2, 11, 12, 16, 18, 18], "at_375_°C_where_the_cycles_give_no_growth": {"left_on_each_nm2": {"CCHCHC*": 2.6, "O*": 1.1, "CCHCCHC*": 0.79, "CCHC*": 0.45}, "most_limiting_step": "C2H2* → C2H2(g), in the dose and purge of HCHO. Its barrier on the bare face is 2.65 eV. Made ten times faster both ways, it raises the growth a few cycles later from 0.14 to 0.3, the most of 36 tried that pile up no residue. Over the last 20 of 200 more cycles the mean growth is 0.3 with that haste, and 0.14 without."}}, "RPBE": {"outcomes": {"50 to 300 °C": "no growth of Ni, with solid C favoured", "325 to 375 °C": "self-limited growth, with solid C favoured", "400 to 650 °C": "self-limited growth"}, "°C": [100, 150, 200, 250, 300, 350, 400], "Ni in a cycle": [0, 0, 0, 0.011, 0.14, 0.99, 3.0], "Ni from the precursor alone, with no sink for its carbon": [0.0054, 0, 0, 0, 0, 0.018, 0.01], "the same if its residues can form solids": [0.0054, 0, 0, 0.013, 0, 0.028, 0.25], "Ni from the precursor alone, if its residues can form solids, and its carbon graphite, with no barrier": [0.0054, 0, 0.021, 0.036, 0.24, 1.7, 7.5], "still_changing_in_the_last_cycle": "225 °C", "earlier_cycles_that_did_grow_where_the_last_doesn't,_if_ten_or_more": {"300 °C": 20}, "C left in broken ligands by its first dose": [0.032, 0.86, 4.3, 4.9, 6.8, 9.4, 8.8], "at_300_°C_where_the_cycles_give_no_growth": {"left_on_each_nm2": {"CHCCHCHC*": 1.0, "CCHCHC*": 0.72, "CCHCCHC*": 0.47, "C2*": 0.22}, "most_limiting_step": "C2H2* → C2H2(g), in the dose and purge of HCHO. Its barrier on the bare face is 1.99 eV. Made ten times faster both ways, it raises the growth a few cycles later from 0.14 to 0.41, the most of 18 tried that pile up no residue. Over the last 20 of 200 more cycles the mean growth is 0.41 with that haste, and 0.14 without."}}, "rev-vdW-DF2, if every adsorbate crowds every other": {"50 to 100 °C": "no growth of Ni, with solid C favoured", "125 °C": "no growth of Ni, with solid Ni3N (which is unstable to its elements at 300 °C, and so stands for an impure film) favoured", "150 to 425 °C": "no growth of Ni, with solid C favoured", "450 to 550 °C": "self-limited growth, with solid C favoured", "575 to 650 °C": "self-limited growth, with solid C favoured; the precursor by itself deposits more if its residues can form Ni3C (which is unstable to its elements at 300 °C, and so stands for an impure film)"}}, "one_simulated_cycle": {"about": "Cycle 9 of rev-vdW-DF2's simulation at 400 °C, on each nm². Only the largest amounts are given.", "doses": [{"dose": "NiCp(NO)", "gases_given_off_less_taken_up": {"CO(g)": 0.24, "H2(g)": 0.21, "NiCp(NO)(g)": -0.16, "C2H2(g)": 0.074, "NO(g)": 0.074, "N2(g)": 0.037, "HCN(g)": 0.014}, "left_after_its_purge": {"CCHCHC*": 1.9, "CCHCCHC*": 0.83, "CCHC*": 0.77, "CHCCHC*": 0.76, "O*": 0.071}}, {"dose": "HCHO", "gases_given_off_less_taken_up": {"HCHO(g)": -800, "H2(g)": 800, "CO(g)": 800, "C2H2(g)": 0.32, "CO2(g)": 0.082, "H2O(g)": 0.0066}, "left_after_its_purge": {"CCHCHC*": 1.8, "CHCCHC*": 0.84, "CCHCCHC*": 0.84, "CCHC*": 0.72, "O*": 0.22}}]}, "simulated_window_up_to_400_°C": {"rev-vdW-DF2": "none", "r²SCAN+rVV10": "none", "optB88-vdW": "none", "RPBE": "400 °C", "agreement": "The functionals disagree on whether there is one.", "rev-vdW-DF2, if every adsorbate crowds every other": "none", "what the precursor's own deposition leaves of each window if its carbon can also become graphite with no barrier": {"RPBE": "none"}, "self-limited growth, without the window's other conditions": {"rev-vdW-DF2": "400 °C", "r²SCAN+rVV10": "150 to 300 and 400 °C", "optB88-vdW": "400 °C", "RPBE": "325 to 400 °C"}}}